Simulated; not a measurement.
{"formula": "Mg3InSe4", "space_group": "P-43m", "property": "orbital make-up of the electronic states", "method": {"name": "r²SCAN+rVV10, with Löwdin's projections of the states", "program": "our DFT code", "known_error": "In our tests on 61 crystals, our DFT code and VASP agreed within 0.05 eV on a centre and 1 point on a share nine times in ten, but another choice of orbitals often changes a share by 10 to 60% of itself, and typically moves a centre by 0.1 eV, or by 0.3 for an early metal's d and 0.7 for a metal's p."}, "notes": ["Our DFT code projects the states on free atoms' orbitals, made orthogonal by Löwdin's method, and our own script averages over energy, so counts and shares are approximate.", "A shell's centre is the mean energy of the middle 80% of its filled states, over all its element's atoms, and its marks are the means around their 10% and 90% points. Its count includes its share of the bonds, so a formally empty shell has one too.", "Energies are from the Fermi level, and states are counted down to −17 eV. A shell may have gaps between its marks, so its centre is a mean and needn't be a level. Weight in a distant band can pull a mark far out, and the centre too.", "Densities of states are of both spins, and are converged to about 5%, except beside narrow peaks and in dips. Those at the Fermi level are averaged over about 0.1 eV, so beside a steep edge they take in its tail.", "The rest of the states lies in shells that aren't named, such as most elements' outer s, or in no orbital, as between the atoms. Most metals' empty p shells aren't projected on, so their neighbours' counts and shares take in part of that weight.", "These states are calculated without spin–orbit coupling, which would split In 5p and Se 4p."], "values": {"filled_shells": {"In 5s": {"electrons_per_atom": 1.5, "centre_eV": -5.29, "lower_mark_eV": -9.9, "upper_mark_eV": -0.2}, "In 5p": {"electrons_per_atom": 1.4, "centre_eV": null, "lower_mark_eV": null, "upper_mark_eV": -3.5}, "Se 4p": {"electrons_per_atom": 5.2, "centre_eV": -4.34, "lower_mark_eV": -6.0, "upper_mark_eV": -3.4}}, "states_at_the_fermi_level_per_eV_per_atom": 0.29, "mean_states_per_eV_per_atom_in_ranges_from_the_fermi_level": {"−1.5 to 0 eV": 0.083, "−0.3 to 0 eV": 0.25, "0 to 0.3 eV": 0.36, "0 to 1.5 eV": 0.18}, "shares_at_the_fermi_level_percent": {"Se 4p": 44, "In 5s": 40, "In 5p": 4, "the rest": 12}, "states_at_the_fermi_level_per_eV_per_atom_of_its_element": {"In 5s": 0.94, "In 5p": 0.086, "Se 4p": 0.26}}, "structure": {"cell": {"a": 6.064}, "sites": [["Mg", "3c", 0, 0.5, 0.5], ["In", "1a", 0, 0, 0], ["Se", "4e", 0.2634, 0.2634, 0.2634]], "relaxed_in": "r²SCAN+rVV10", "starting_structure": "a calculated one from the Alexandria database"}, "ground_state": {"method": "r²SCAN+rVV10", "program": "our DFT code", "energy_above_hull_meV_per_atom": 148, "magnetic_order": "none"}, "notes_on_the_results": {"notes": ["Part of In 5p lies far down, among the s bands, which pull its lower mark down to −14.4 eV, and can pull its centre too, which comes out at −6.53 eV, so neither is given as a value.", "Within 1.5 eV of the Fermi level the density of states, per eV and atom and averaged over about 0.1 eV, is highest (0.36) at +0.20 eV. It stays above half of that from −0.28 to +0.38 eV. Unaveraged, it is under 0.002, as in a gap or a very light band, from about −3.07 to −1.27 eV."]}, "run_times": {"this_property": ["Our DFT code, r²SCAN+rVV10 single point with density of states (8 atoms, 6×6×6 k-mesh, 11×11×11 k-mesh for the density of states): 76 s on 4 vCPUs (Intel Xeon)."]}}